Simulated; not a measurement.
{"formula": "SeS2", "space_group": "P1", "property": "surface energy and band edges", "of": {"face": "(1 1 0)", "terminations": ["S, with Se at 0.54 Å beneath it as cut", "S, with S at 0.62 Å and S at 0.78 Å beneath it as cut"]}, "method": {"name": "r²SCAN+rVV10 on a slab", "program": "dft"}, "notes": ["The cut breaks no bond between nearest neighbours.", "The slab's two sides differ, so its energy and stress are their means, and any pair of numbers is in the order of the terminations.", "The slab is bare and stoichiometric. A learned potential (PET-OMat) chose its cut.", "The remaining notes are on the crystal's structure and ground state.", "The gap in r²SCAN+rVV10 is typically 20 to 30% too narrow, by our tests."], "caution": "Some of these results are doubtful; see the notes after them.", "values": {"mean_surface_energy_J_per_m2": null, "ionisation_energy_eV": null, "electron_affinity_eV": null}, "structure": {"cell": {"a": 4.532, "b": 6.285, "c": 6.257, "alpha": 78.89, "beta": 88.56, "gamma": 69.65}, "sites": [["Se", "1a", 0, 0, 0], ["Se", "1a", 0.0176, 0.0066, 0.3744], ["S", "1a", 0.1636, 0.3077, 0.3815], ["S", "1a", 0.5703, 0.2996, 0.8747], ["S", "1a", 0.7155, 0.5695, 0.7451], ["S", "1a", 0.752, 0.5701, 0.4123]], "relaxed_in": "r²SCAN+rVV10", "starting_structure": "a calculated one from the Alexandria database", "slab": {"atoms": 36, "thickness_A": 25.1, "surface_cell": {"a": 6.34, "b": 6.26, "gamma": 80.0}}}, "ground_state": {"method": "r²SCAN+rVV10", "program": "dft", "energy_above_hull_meV_per_atom": 45, "magnetic_order": "none"}, "notes_on_the_results": {"notes": ["As cut, the slab has an electric field inside, from a polar cut or from charge that passes between its sides, and it wasn't relaxed. Another termination of this face needn't have one. Such a field tilts a slab's levels, and makes its energy depend on its thickness. So its figures are unreliable, and none is given as a value."], "on_the_method": {"known_error": "None applies, since it gives no value."}}, "run_times": {"this_property": ["The learned potential PET-OMat, first guess at the structure, which DFT may not use (6 atoms): 9 s on 4 vCPUs (Intel Xeon).", "The learned potential PET-OMat, screening and relaxations of candidate slabs, 4 runs (at most 128 atoms): from 53 s (1 face) to 5.6 min (13 faces) on 16 vCPUs, summing to 8.4 min.", "r²SCAN+rVV10 single point, 11 runs: from 9 s (12 atoms, 63 k-points) to 4.6 min (84 atoms, 36 k-points, cell with vacuum) on 16 vCPUs (AMD EPYC), summing to 11 min.", "r²SCAN+rVV10 single point, 4 runs: from 10 s (24 atoms, 4 k-points, cell with vacuum) to 14 s (6 atoms, 96 k-points) on 4 vCPUs (AMD EPYC), summing to 49 s.", "r²SCAN+rVV10 relaxation in a fixed cell, 4 runs (cell with vacuum): from 41 s (24 atoms, 9 k-points, 10 steps) to 2.8 min (84 atoms, 4 k-points, 12 steps) on 16 vCPUs (AMD EPYC), summing to 7.7 min.", "r²SCAN+rVV10 single point with band energies, 2 runs (cell with vacuum): 49 s (36 atoms, 16 k-points, bands at 20 k-points) and 2.3 min (84 atoms, 9 k-points, bands at 14 k-points) on 16 vCPUs (AMD EPYC).", "r²SCAN+rVV10 single point with band energies, 2 runs (6 atoms, bands at 1 k-point): 10 s (60 k-points) and 10 s (48 k-points) on 4 vCPUs (AMD EPYC).", "HSE06 single point with band energies (6 atoms, 60 k-points, bands at 6 k-points): 29 s on 16 vCPUs (AMD EPYC).", "HSE06 single point (24 atoms, 4 k-points, cell with vacuum): 86 s on 16 vCPUs (AMD EPYC).", "Together these used 8.7 vCPU-hours.", "These runs were for 4 cuts of its faces together."]}}